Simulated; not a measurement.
{"formula": "Ag5Al3", "space_group": "Pmm2", "property": "orbital make-up of the electronic states", "method": {"name": "r²SCAN, with Löwdin's projections of the states", "program": "our DFT code", "known_error": "In our tests on 61 crystals, our DFT code and VASP agreed within 0.05 eV on a centre and 1 point on a share nine times in ten, but another choice of orbitals often changes a share by 10 to 60% of itself, and typically moves a centre by 0.1 eV, or by 0.3 for an early metal's d and 0.7 for a metal's p."}, "notes": ["Our DFT code projects the states on free atoms' orbitals, made orthogonal by Löwdin's method, and our own script averages over energy, so counts and shares are approximate.", "A shell's centre is the mean energy of the middle 80% of its filled states, over all its element's atoms, and its marks are the means around their 10% and 90% points. Its count includes its share of the bonds, so a formally empty shell has one too.", "Energies are from the Fermi level, and states are counted down to −12 eV, or −17 for Al 3p. A shell may have gaps between its marks, so its centre is a mean and needn't be a level. Weight in a distant band can pull a mark far out, and the centre too.", "Densities of states are of both spins, and are converged to about 5%, except beside narrow peaks and in dips. Those at the Fermi level are averaged over about 0.1 eV, so beside a steep edge they take in its tail."], "caution": "Some of these results are doubtful; see the notes after them.", "structure": {"cell": {"a": 3.941, "b": 5.944, "c": 5.65}, "sites": [["Ag", "1a", 0, 0, 0], ["Ag", "1a", 0, 0, 0.491], ["Ag", "1b", 0, 0.5, 0.0227], ["Ag", "2h", 0.5, 0.2571, 0.74], ["Al", "1b", 0, 0.5, 0.5109], ["Al", "2h", 0.5, 0.247, 0.2438]], "relaxed_in": "r²SCAN", "starting_structure": "a calculated one from the Alexandria database"}, "values": {"filled_shells": {"Ag 4d": {"electrons_per_atom": 9.8, "centre_eV": -5.48, "lower_mark_eV": -6.7, "upper_mark_eV": -4.1}, "Al 3p": {"electrons_per_atom": 2.5, "centre_eV": -3.92, "lower_mark_eV": -7.7, "upper_mark_eV": -0.7}}, "states_at_the_fermi_level_per_eV_per_atom": 0.3, "mean_states_per_eV_per_atom_in_ranges_from_the_fermi_level": {"−1.5 to 0 eV": 0.3, "−0.3 to 0 eV": 0.32, "0 to 0.3 eV": 0.3, "0 to 1.5 eV": 0.27}, "shares_at_the_fermi_level_percent": {"Al 3p": 44, "Ag 4d": 11, "the rest": 45}, "states_at_the_fermi_level_per_eV_per_atom_of_its_element": {"Ag 4d": 0.051, "Al 3p": 0.35}}, "ground_state": {"method": "r²SCAN", "program": "our DFT code", "energy_above_hull_meV_per_atom": 37, "magnetic_order": "none"}, "notes_on_the_results": {"notes": ["Within 1.5 eV of the Fermi level the density of states, per eV and atom and averaged over about 0.1 eV, is highest (0.34) at −0.35 eV. Within 1.5 eV of the Fermi level it is lowest (0.21) at +0.65 eV.", "The rest of the states lies in shells that aren't named, such as most elements' outer s, or in no orbital, as between the atoms. At the Fermi level it is so large that the named shells are a poor description. Most metals' empty p shells aren't projected on, so their neighbours' counts and shares take in part of that weight.", "The remaining notes are on the crystal's structure and ground state.", "Another structure of this formula, one from Alexandria in space group C2/m, lies 16 meV per atom below the crystal."]}, "run_times": {"this_property": ["Our DFT code, r²SCAN single point with density of states (8 atoms, 378 k-points, 2,244-point k-mesh for the density of states): 59 s on 16 vCPUs (Intel Xeon)."]}}